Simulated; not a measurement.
{"formula": "CrTiMoO6", "space_group": "P4_2nm", "property": "surface energy and band edges", "of": {"face": "(1 0 0)", "termination": "3 O, with CrTiMo at 0.90 Å beneath it as cut"}, "method": {"name": "r²SCAN+U (U = 1 eV on Cr, 1.4 eV on Ti and 2.7 eV on Mo) on a slab", "program": "dft", "known_error": "Magnets with a gap are untested, and on ten faces of other crystals ionisation energies were on average 0.8 eV too low in r²SCAN and 0.4 eV off in HSE06, and up to 1.7 and 1.1 too low. No slab in those tests had a U."}, "notes": ["The slab was started in the crystal's magnetic order, and no other was tried at the face.", "The band edges are the crystal's own, and leave out the face's states in the gap.", "The moments are sizes, for each element's outermost atoms, however deep those lie. Each is within a sphere whose radius is about 0.4 of its atom's shortest bond, so a change in that bond at the face changes the value by that alone.", "The cut breaks 4.8 Cr–O (1.96 Å), 4.8 Mo–O (1.93 Å) and 4.8 Ti–O (1.96 Å) bonds per nm², for the two new faces together.", "The slab is bare and stoichiometric. A learned potential (PET-OMat) chose its cut and starting positions, from which r²SCAN+U relaxed it, with its middle held. A reconstruction may have been missed.", "The remaining notes are on the crystal's structure and ground state.", "The gap in r²SCAN+U may be too narrow, but a U on Mo or W can also open a gap in a crystal that is really a metal.", "r²SCAN+U can choose the wrong magnetic order, or give one to a crystal that really has none."], "caution": "Some of these results are doubtful; see the notes after them.", "values": {"surface_energy_J_per_m2": 1.29, "ionisation_energy_eV": 6.82, "electron_affinity_eV": 5.7, "gap_at_face_eV": 0.65, "filled_surface_states_above_valence_top_eV": 0.48, "tensile_surface_stress_averaged_over_directions_N_per_m": 1.0, "outer_atoms_move_out_from_slab_middle_A": {"O": {"least": 0.01, "greatest": 0.13}}, "moment_within_spheres_of_topmost_atoms_μB": {"Cr": 2.35, "Mo": 0.46}, "their_moment_within_spheres_in_the_crystal_μB": {"Cr": 2.41, "Mo": 0.63}}, "structure": {"cell": {"a": 4.568, "c": 9.087}, "sites": [["Cr", "2a", 0, 0, 0], ["Ti", "2a", 0, 0, 0.3379], ["Mo", "2a", 0, 0, 0.667], ["O", "4c", 0.1961, 0.1961, 0.4954], ["O", "4c", 0.1963, 0.1963, 0.8331], ["O", "4c", 0.2014, 0.2014, 0.1662]], "relaxed_in": "r²SCAN+U (U = 1 eV on Cr, 1.4 eV on Ti and 2.7 eV on Mo)", "starting_structure": "a calculated one from the Alexandria database", "slab": {"atoms": 90, "thickness_A": 22.8, "surface_cell": {"a": 4.57, "b": 9.09, "gamma": 90.0}}}, "ground_state": {"method": "r²SCAN+U", "program": "dft", "energy_above_hull_meV_per_atom": 10, "magnetic_order": "ferromagnetic"}, "notes_on_the_results": {"notes": ["Those differ slightly, which adds to the error of any difference between the runs, and can by itself fail a check.", "A calculation of the band edges in HSE06 failed, since the slab's spins changed in one of its runs.", "In the slab's middle, the orbitals that have a U started from the crystal's own filling. Near its faces they went on from a thinner slab's, which had started from that too. The free atoms were slightly shaken. Some or all of the outer Mo ions ended in another filling than the crystal's. The outer ions' other fillings weren't searched, and one may lie lower."]}, "run_times": {"this_property": ["The learned potential PET-OMat, first guess at the structure, which DFT may not use (18 atoms): 10 s on 4 vCPUs (Intel Xeon).", "The learned potential PET-OMat, screening and relaxations of candidate slabs, 4 runs: from 53 s (at most 96 atoms, 1 face) to 3.6 min (at most 96 atoms, 11 faces) on 16 vCPUs (Intel Xeon), summing to 9.1 min.", "r²SCAN+U relaxation in a fixed cell (72 atoms, 6 k-points, spin-polarised, cell with vacuum, 13 steps): 34 min on 16 vCPUs (AMD EPYC).", "r²SCAN+U single point, 5 runs (18 atoms, spin-polarised): from 27 s (72 k-points) to 87 s (220 k-points) on 4 vCPUs (Intel Xeon), summing to 4.3 min.", "r²SCAN+U single point, 11 runs (spin-polarised): from 22 s (54 atoms, 8 k-points, cell with vacuum) to 20 min (144 atoms, 6 k-points, cell with vacuum) on 16 vCPUs (AMD EPYC), summing to 42 min.", "r²SCAN+U relaxation in a fixed cell, 11 runs (spin-polarised): from 19 s (18 atoms, 90 k-points, 6 steps) to 14 min (144 atoms, 9 k-points, cell with vacuum, 9 steps) on 16 vCPUs, summing to 40 min.", "r²SCAN+U single point with band energies, 3 runs (spin-polarised, cell with vacuum): from 6.5 min (90 atoms, 28 k-points, bands at 22 k-points) to 9.1 min (144 atoms, 12 k-points, bands at 14 k-points) on 16 vCPUs (AMD EPYC), summing to 23 min.", "r²SCAN+U single point with band energies (18 atoms, 75 k-points, bands at 1 k-point, spin-polarised): 23 s on 4 vCPUs (Intel Xeon).", "HSE06 single point with band energies, 2 runs (18 atoms, 75 k-points, bands at 6 k-points, spin-polarised): 63 to 69 s each on 16 vCPUs (AMD EPYC).", "PBEsol+U single point, 2 runs (18 atoms, 18 k-points, spin-polarised): 11 s each on 4 vCPUs (AMD EPYC).", "PBEsol+U search for the lowest filling of the orbitals (18 atoms, 18 k-points, spin-polarised, light settings): 39 s on 4 vCPUs (AMD EPYC).", "HSE06 single point, with its SCF unconverged (72 atoms, 6 k-points, spin-polarised, cell with vacuum): 15 min on 16 vCPUs (AMD EPYC).", "HSE06 single point, unfinished (72 atoms, 6 k-points, spin-polarised, cell with vacuum): 6.7 h on 16 vCPUs (AMD EPYC).", "HSE06 single point (54 atoms, 8 k-points, spin-polarised, cell with vacuum): 55 min on 16 vCPUs (AMD EPYC).", "HSE06 single point (90 atoms, 4 k-points, spin-polarised, cell with vacuum): 1.9 h on 32 vCPUs (AMD EPYC).", "Together these used 227 vCPU-hours.", "These runs were for 3 cuts of its faces together."]}}